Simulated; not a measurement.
{"formula": "CsKTe5", "space_group": "Cm", "property": "spin–orbit splittings at the band edges", "method": {"name": "r²SCAN with spin–orbit coupling", "program": "dft", "known_error": "In our tests on 11 semiconductors with no atom heavier than tellurium, r²SCAN's split-off energies were typically 5% under the measured ones (in Carrier and Wei, arXiv:cond-mat/0403409), while its gaps are usually too narrow, and its spin splittings have had only one test against measurement (Sakano et al., arXiv:1205.3005)."}, "notes": ["The bands, and so the gap, were made self-consistent with spin–orbit coupling, with no atom moved.", "Coordinates of k are in the reciprocal axes of the conventional cell.", "The remaining notes are on the crystal's structure and ground state.", "Without spin–orbit coupling, a narrow gap in r²SCAN+rVV10 of a compound of Sb, Te, Hg or Tl can be too wide as well as too narrow."], "caution": "Some of these results are doubtful; see the notes after them.", "values": {"r²SCAN_gap_without_the_coupling_eV": 0.55, "r²SCAN_gap_with_the_coupling_eV": 0.47, "valence_top_at": "Γ", "conduction_bottom_at": "near k = (0.98, 0.4, −0.49)", "valence_spin_splitting_meV": 0, "valence_spin_splitting_coefficient_α_eV_Å": 0.12, "conduction_spin_splitting_meV": 32}, "structure": {"cell": {"a": 11.777, "b": 9.157, "c": 5.759, "beta": 117.2}, "sites": [["Cs", "2a", 0, 0, 0], ["K", "2a", 0.3658, 0, 0.7135], ["Te", "2a", 0.6833, 0, 0.358], ["Te", "4b", 0.092, 0.2643, 0.6028], ["Te", "4b", 0.2776, 0.2567, 0.1234]], "relaxed_in": "r²SCAN+rVV10", "starting_structure": "a calculated one from the Open Quantum Materials Database"}, "ground_state": {"method": "r²SCAN+rVV10", "program": "dft", "energy_above_hull_meV_per_atom": 12, "magnetic_order": "none"}, "notes_on_the_results": {"notes": ["r²SCAN's gap with the coupling, 0.47 eV, is well under HSE06's with spin–orbit coupling, 0.78, which can make the spin splittings many times too large.", "Without the coupling, neither edge is a threefold level that lies clear of the other bands, so no split-off energy is given.", "Spins at the valence edge: the band's two branches lie within 1 meV of each other. Near Γ they part by 2αk, with a linear coefficient α of 0.12 eV Å along [0 1 0] and next to nothing across it. The spins keep mostly to one axis, roughly along [3 0 2]. Their component along it makes up 96% of their squared length, with each direction of k weighted by its splitting squared. Rashba's pattern makes up 63% of the spins' squared length, with the same weights.", "Spins at the conduction edge: the band's two branches lie 32 meV apart, with their spins roughly along [2 0 1]. The edge is a valley away from the k-points at which time reversal makes them meet, so it has no linear coefficient. Of such points the band comes nearest to the edge at the zone-boundary point k = (1, 0, −0.5), 76 meV higher, near which its branches part by 2αk, with α of 0.15 eV Å roughly across [0 0 1] and next to nothing along it."]}, "run_times": {"this_property": ["r²SCAN single point, 2 runs (7 atoms): 15 s (36 k-points) and 19 s (147 k-points) on 4 vCPUs (Intel Xeon).", "r²SCAN single point with band energies, 2 runs (7 atoms, 105 k-points): 13 s (bands at 88 k-points) and 22 s (bands at 163 k-points) on 16 vCPUs (Intel Xeon).", "r²SCAN single point with band energies, 2 runs (7 atoms, 105 k-points, bands at 34 k-points): 20 to 26 s each on 4 vCPUs (Intel Xeon).", "r²SCAN+SOC single point with band energies (7 atoms, 72 k-points, with a search for the band edges over many further k-points): 27 s on 16 vCPUs (AMD EPYC).", "Together these used 22 vCPU-minutes."]}}